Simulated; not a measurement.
{"formula": "SiC", "space_group": "P3m1", "property": "quasiparticle band gap", "method": {"name": "G₀W₀ from r²SCAN, without phonons or spin–orbit coupling", "program": "dft", "known_error": "In our tests on 44 semiconductors without heavy atoms, none an oxide, G₀W₀ from r²SCAN missed the measured band gap by 0.15 eV on average, and was more often too wide."}, "notes": ["The DFT code gives the quasiparticle levels, and our own scripts extrapolate them in plane waves and k-points and interpolate them onto a denser mesh of k-points."], "caution": "Some of these results are doubtful; see the notes after them.", "values": {"band_gap_eV": 3.25, "gap_type": "indirect", "valence_top_at": "Γ", "conduction_bottom_at": "M", "least_direct_gap_eV": 4.48, "least_direct_gap_at": "M", "numerical_error_eV": 0.07, "quasiparticle_weight_at_valence_top": 0.8, "quasiparticle_weight_at_conduction_bottom": 0.83, "gap_between_the_same_states_in_r²SCAN_eV": 2.36, "gap_between_the_same_states_with_bare_exchange_eV": 8.9}, "measured": ["Measured on SiC (4H, P63mc): band gap 3.2 eV (indirect).", "Measured on SiC (phase not stated): band gap 2.3 eV (298 K, one of two polymorphs).", "Measured on SiC (hexagonal, P63mc): band gap 3.26 eV.", "Measured on SiC (3C, F-43m): smallest direct gap 6.0 eV (298 K).", "Measured on SiC (3C, F-43m): smallest direct gap 5.8 eV (X5v-X1c critical point transition, assigned with band calculation, reflectivity)."], "structure": {"cell": {"a": 3.078, "c": 45.335}, "sites": [["Si", "1a", 0, 0, 0], ["Si", "1a", 0, 0, 0.1111], ["Si", "1a", 0, 0, 0.2223], ["Si", "1a", 0, 0, 0.3334], ["Si", "1a", 0, 0, 0.4445], ["Si", "1a", 0, 0, 0.5556], ["Si", "1a", 0, 0, 0.6668], ["Si", "1a", 0, 0, 0.7779], ["Si", "1b", "1/3", "2/3", 0.0556], ["Si", "1b", "1/3", "2/3", 0.2778], ["Si", "1b", "1/3", "2/3", 0.5001], ["Si", "1b", "1/3", "2/3", 0.7224], ["Si", "1b", "1/3", "2/3", 0.889], ["Si", "1c", "2/3", "1/3", 0.1667], ["Si", "1c", "2/3", "1/3", 0.389], ["Si", "1c", "2/3", "1/3", 0.6112], ["Si", "1c", "2/3", "1/3", 0.8334], ["Si", "1c", "2/3", "1/3", 0.9445], ["C", "1a", 0, 0, 0.0417], ["C", "1a", 0, 0, 0.1528], ["C", "1a", 0, 0, 0.2639], ["C", "1a", 0, 0, 0.375], ["C", "1a", 0, 0, 0.4862], ["C", "1a", 0, 0, 0.5973], ["C", "1a", 0, 0, 0.7084], ["C", "1a", 0, 0, 0.8196], ["C", "1b", "1/3", "2/3", 0.0974], ["C", "1b", "1/3", "2/3", 0.3196], ["C", "1b", "1/3", "2/3", 0.5419], ["C", "1b", "1/3", "2/3", 0.7641], ["C", "1b", "1/3", "2/3", 0.9308], ["C", "1c", "2/3", "1/3", 0.2085], ["C", "1c", "2/3", "1/3", 0.4308], ["C", "1c", "2/3", "1/3", 0.653], ["C", "1c", "2/3", "1/3", 0.8751], ["C", "1c", "2/3", "1/3", 0.9862]], "relaxed_in": "r²SCAN", "starting_structure": "a calculated one from the Materials Project"}, "ground_state": {"method": "r²SCAN", "program": "dft", "energy_above_hull_meV_per_atom": 0, "band_gap_eV": 2.36, "magnetic_order": "none"}, "notes_on_the_results": {"notes": ["Those differ slightly, which adds to the error of any difference between the runs, and can by itself fail a check.", "On 72 k-points, with the screening and the empty bands cut off at 100 eV, G₀W₀'s gap is an unconverged 2.88 eV. Extrapolating the mesh, from 25 and 72 points, changes that by +0.01 eV. Extrapolating the basis, by runs with harder PAW files and cutoffs of up to 260 eV on a coarser mesh, and by a remainder that is fitted to higher cutoffs in small cells, changes it by +0.36 eV. The numerical error is about ±0.07 eV, mostly from the basis."]}, "run_times": {"this_property": ["G₀W₀@r²SCAN quasiparticle energies with their ground state, 2 runs (36 atoms, 917 bands, 100 eV screening cutoff): 46 s (16 k-points) and 86 s (25 k-points) on 16 vCPUs (AMD EPYC).", "G₀W₀@r²SCAN quasiparticle energies with their ground state (36 atoms, 9 k-points, 917 bands, 100 eV screening cutoff): 87 s on 4 vCPUs (AMD EPYC).", "G₀W₀@r²SCAN quasiparticle energies with their ground state (36 atoms, 72 k-points, 917 bands, 100 eV screening cutoff): 4.9 min on 60 vCPUs (Intel Xeon).", "G₀W₀@r²SCAN quasiparticle energies with their ground state, 2 runs (36 atoms, 9 k-points): 4.0 min (981 bands, 105 eV screening cutoff) and 15 min (1,862 bands, 165 eV screening cutoff) on 16 vCPUs (AMD EPYC).", "G₀W₀@r²SCAN quasiparticle energies with their ground state (36 atoms, 9 k-points, 3,613 bands, 260 eV screening cutoff): 43 min on 60 vCPUs (Intel Xeon).", "r²SCAN single point with band energies, 2 runs (36 atoms, 64 k-points, bands at 8 k-points): 9 s each on 16 vCPUs (AMD EPYC).", "Together these used 53 vCPU-hours."]}}